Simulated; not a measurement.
{"formula": "C8H20N2O2S", "space_group": "C2/c", "property": "electric field gradients and quadrupole couplings", "method": {"name": "r²SCAN+rVV10", "program": "dft", "known_error": "In our tests on 74 crystals, 83 quadrupole couplings of various elements lay typically 10% from the measured ones, and within 25% four times in five, though small ones can be far off."}, "notes": ["The gradients are for atoms at rest. Vzz is the tensor's principal value of largest size. A coupling is the size of eQVzz/h, for the isotope's tabulated quadrupole moment Q (Stone, IAEA, INDC(NDS)-0833, 2021). A site's number counts its element's sites in the structure's order.", "Our tests had no ²H, and no ¹⁴N in a molecule. Where water or a CH₃, NH₃ or NH₄ group turns, a measured coupling is an average, and can be far smaller.", "The remaining notes are on the crystal's structure and ground state.", "In a crystal of molecules, the gap in r²SCAN+rVV10 was typically 35 to 45% narrower than by G₀W₀ in our tests."], "caution": "Some of these results are doubtful; see the notes after them.", "values": {"sites": {"C1": {"Vzz_1e21_V_per_m2": 3.19, "asymmetry": 0.15}, "C2": {"Vzz_1e21_V_per_m2": 0.45, "asymmetry": 0.42}, "C3": {"Vzz_1e21_V_per_m2": 0.47, "asymmetry": 0.49}, "C4": {"Vzz_1e21_V_per_m2": -0.44, "asymmetry": 0.97}, "H1": {"Vzz_1e21_V_per_m2": 2.64, "asymmetry": 0.07, "isotope": "2H", "quadrupole_coupling_size_MHz": 0.182, "highest_NQR_line_MHz": 0.14}, "H2": {"Vzz_1e21_V_per_m2": 2.77, "asymmetry": 0.03, "isotope": "2H", "quadrupole_coupling_size_MHz": 0.192, "highest_NQR_line_MHz": 0.145}, "H3": {"Vzz_1e21_V_per_m2": 2.76, "asymmetry": 0.03, "isotope": "2H", "quadrupole_coupling_size_MHz": 0.191, "highest_NQR_line_MHz": 0.145}, "H4": {"Vzz_1e21_V_per_m2": 2.77, "asymmetry": 0.03, "isotope": "2H", "quadrupole_coupling_size_MHz": 0.192, "highest_NQR_line_MHz": 0.145}, "H5": {"Vzz_1e21_V_per_m2": 2.81, "asymmetry": 0.01, "isotope": "2H", "quadrupole_coupling_size_MHz": 0.194, "highest_NQR_line_MHz": 0.146}, "H6": {"Vzz_1e21_V_per_m2": 2.66, "asymmetry": 0.07, "isotope": "2H", "quadrupole_coupling_size_MHz": 0.184, "highest_NQR_line_MHz": 0.141}, "H7": {"Vzz_1e21_V_per_m2": 2.81, "asymmetry": 0.02, "isotope": "2H", "quadrupole_coupling_size_MHz": 0.194, "highest_NQR_line_MHz": 0.146}, "H8": {"Vzz_1e21_V_per_m2": 2.83, "asymmetry": 0.02, "isotope": "2H", "quadrupole_coupling_size_MHz": 0.195, "highest_NQR_line_MHz": 0.148}, "H9": {"Vzz_1e21_V_per_m2": 3.24, "asymmetry": 0.18, "isotope": "2H", "quadrupole_coupling_size_MHz": 0.224, "highest_NQR_line_MHz": 0.178}, "H10": {"Vzz_1e21_V_per_m2": 2.65, "asymmetry": 0.01, "isotope": "2H", "quadrupole_coupling_size_MHz": 0.183, "highest_NQR_line_MHz": 0.138}, "O": {"Vzz_1e21_V_per_m2": 12.5, "asymmetry": 0.19, "isotope": "17O", "quadrupole_coupling_size_MHz": 7.73, "highest_NQR_line_MHz": 2.3}, "N": {"Vzz_1e21_V_per_m2": -9.85, "asymmetry": 0.36, "Vzz_axis": "at 69° to the line to its nearest atom, an H", "isotope": "14N", "quadrupole_coupling_size_MHz": 4.87, "highest_NQR_line_MHz": 4.09}, "S": {"Vzz_1e21_V_per_m2": 3.23, "asymmetry": 0.33, "isotope": "33S", "quadrupole_coupling_size_MHz": 5.42, "highest_NQR_line_MHz": 2.76}}}, "structure": {"cell": {"a": 8.045, "b": 6.296, "c": 21.924, "beta": 100.8}, "sites": [["C", "8f", 0.0059, 0.2376, 0.3306], ["C", "8f", 0.0281, 0.0342, 0.9148], ["C", "8f", 0.0582, 0.3535, 0.4419], ["C", "8f", 0.0904, 0.1812, 0.3969], ["H", "8f", 0.0007, 0.0974, 0.3006], ["H", "8f", 0.0775, 0.3635, 0.0575], ["H", "8f", 0.049, 0.1579, 0.8821], ["H", "8f", 0.1076, 0.0284, 0.5849], ["H", "8f", 0.0996, 0.5091, 0.4287], ["H", "8f", 0.1242, 0.2903, 0.1704], ["H", "8f", 0.0927, 0.0803, 0.9613], ["H", "8f", 0.1227, 0.3194, 0.4893], ["H", "8f", 0.2114, 0.3596, 0.2968], ["H", "8f", 0.227, 0.1692, 0.3975], ["O", "8f", 0.1313, 0.3293, 0.7277], ["N", "8f", 0.0993, 0.4108, 0.3069], ["S", "4e", 0, 0.5558, 0.25]], "relaxed_in": "r²SCAN+rVV10", "starting_structure": "a measured one from the Crystallography Open Database"}, "ground_state": {"method": "r²SCAN+rVV10", "program": "dft", "energy_above_hull_meV_per_atom": 117, "magnetic_order": "none"}, "notes_on_the_results": {"notes": ["By Löwdin's projections, N's p orbital along the axis of Vzz holds 1.74 electrons, and the two across it 1.24 each on average. These counts move charge from anions to cations, so they compare only between sites with like neighbours, and to about 0.03 electron. In our tests such counts followed large changes of a gradient, but not always those of about 10%.", "Where the asymmetry is near 1, Vzz's sign and axis say little.", "The remaining notes are on the crystal's structure and ground state.", "Its volume ends 10% smaller than in the measured structure from which it began. The calculation leaves out thermal and zero-point expansion."]}, "run_times": {"this_property": ["r²SCAN+rVV10 single point with electric field gradients (66 atoms, 90 k-points): 44 s on 16 vCPUs (Intel Xeon).", "r²SCAN+rVV10 single point (66 atoms, 90 k-points): 65 s on 16 vCPUs (AMD EPYC).", "Together these used 29 vCPU-minutes."]}}